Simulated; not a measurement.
{"formula": "Ba4Y2Cu5FeO14", "space_group": "Cmmm", "property": "magnetic ground state among collinear orders", "method": {"name": "r²SCAN+U (U = 3 eV on Cu and 2.5 eV on Fe)", "program": "dft", "known_error": "On oxides and halides with a U in our tests, it told rightly whether a magnet has a net moment or is an antiferromagnet in 158 of 184, missed measured ordered moments by 0.3 μB on average, and gave an order to 10 of 11 that really have none. Its competing phases and elements may have used any of our builds. Put on one zero, their energies agreed within 0.13 meV per atom in nine of ten, but about one magnetic run in fifty ended in another state."}, "notes": ["The moments are spins alone, and a site's is that within a sphere whose radius is about 0.4 of its atom's shortest bond.", "A label such as Cu1 counts that element's sites, in the structure's order."], "caution": "Some of these results are doubtful; see the notes after them.", "values": {"magnetic_order": "antiferromagnetic", "kind_of_order_is_decided_in_this_method": true, "net_moment_μB_per_formula_unit": 0.0, "site_moments_μB": {"Cu1": [0.25, -0.25], "Cu3": [0.56, -0.56], "Cu2": [0.56, -0.56], "Fe": [2.67, -2.67], "O4": [0.03, -0.03]}, "list_of_orders": [{"order": "the ground state's order (spins opposed in all of the Cu2–Cu3 pairs at 3.46 Å, all of the Cu1–Cu1 pairs at 3.82 Å, all of the Cu3–Cu3 pairs at 3.82 Å, all of the Cu2–Cu2 pairs at 3.82 Å, all of the Cu2–Cu3 pairs at 3.88 Å and none of the Cu1–Cu3 pairs at 4.14 Å)", "energy_meV_per_magnetic_atom": -44}, {"order": "spins opposed in none of the Cu2–Cu3 pairs at 3.46 Å, all of the Cu1–Cu1 pairs at 3.82 Å, all of the Cu3–Cu3 pairs at 3.82 Å, all of the Cu2–Cu2 pairs at 3.82 Å, all of the Cu2–Cu3 pairs at 3.88 Å and none of the Cu1–Cu3 pairs at 4.14 Å", "energy_meV_per_magnetic_atom": -44}, {"order": "spins opposed in all of the Cu2–Cu3 pairs at 3.46 Å, all of the Cu1–Cu1 pairs at 3.82 Å, all of the Cu3–Cu3 pairs at 3.82 Å, all of the Cu2–Cu2 pairs at 3.82 Å, all of the Cu2–Cu3 pairs at 3.88 Å and all of the Cu1–Cu3 pairs at 4.14 Å", "energy_meV_per_magnetic_atom": -44}, {"order": "parallel spins", "energy_meV_per_magnetic_atom": 0}, {"order": "Cu opposed to Fe", "energy_meV_per_magnetic_atom": 24}]}, "structure": {"cell": {"a": 7.732, "b": 23.451, "c": 3.842}, "sites": [["Ba", "8p", 0.2486, 0.4067, 0], ["Y", "4e", 0.25, 0.25, 0], ["Cu", "2c", 0.5, 0, 0.5], ["Cu", "4j", 0, 0.1792, 0.5], ["Cu", "4j", 0, 0.3213, 0.5], ["Fe", "2d", 0, 0, 0.5], ["O", "4h", 0.2483, 0, 0.5], ["O", "4i", 0, 0.1893, 0], ["O", "4i", 0, 0.3109, 0], ["O", "4j", 0, 0.0777, 0.5], ["O", "4j", 0, 0.4209, 0.5], ["O", "8q", 0.25, 0.1894, 0.5]], "relaxed_in": "r²SCAN+U (U = 3 eV on Cu and 2.5 eV on Fe)", "starting_structure": "a calculated one from the Materials Project"}, "ground_state": {"method": "r²SCAN+U", "program": "dft", "energy_above_hull_meV_per_atom": 31}, "notes_on_the_results": {"notes": ["By their coarse meshes of k-points, the list's energies can be several meV off.", "The crystal's relaxation began in space group C2/m with 26 atoms in the primitive cell, and ended within 0.03 Å of the higher symmetry of space group Cmmm.", "Spins are opposed in all of the Cu2–Cu3 pairs at 3.33 Å and in all of the Cu1–Cu1 pairs at 3.84 Å. The pairs that O bridges at over 140° are Cu–O–Cu at 3.84 to 4.19 Å (165 to 180°), 4/5 opposed; and Cu–O–Fe at 3.87 Å (180°) and 4.20 Å (180°), half opposed.", "This is the lowest state found from 52 collinear starts. The list's distances and energies, per Cu or Fe atom, are from rougher runs with fewer k-points, on the structure relaxed from parallel spins. With the two compared states relaxed and with the full k-points, this state lies 56 meV per Cu or Fe atom below parallel spins. The list leaves out further states, from −43 up.", "The electrons with a U may settle in several states, and this is the lowest that a search found in this cell.", "The crystal comes out as a metal with its U, which suits insulators: a U favours moments, and an order of charges or orbitals that would open a gap can be missed."]}}